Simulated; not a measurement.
{"formula": "Zn4SeS3", "space_group": "R3m", "property": "band gap under pressure", "method": {"name": "r²SCAN, from cells of slightly less and more volume with the shape and atoms relaxed, at 0 K", "program": "dft", "known_error": "In our tests of r²SCAN on nine mostly stiff crystals without moments, the gap's dE/d ln V was on average 1.0 eV from the measured one and its dE/dP 7 meV per GPa, though a soft crystal's error per GPa can be many times that."}, "notes": ["The remaining notes are on the crystal's structure and ground state.", "The gap in r²SCAN is typically 20 to 30% too narrow, by our tests."], "values": {"gap_slope_with_pressure_meV_per_GPa": 55.4, "gap_slope_with_log_volume_eV": -4.14, "least_direct_gap_slope_with_log_volume_eV": -4.14, "hydrostatic_bulk_modulus_GPa": 74.8}, "structure": {"cell": {"a": 3.859, "c": 37.837}, "sites": [["Zn", "3a", 0, 0, 0], ["Zn", "3a", 0, 0, 0.2445], ["Zn", "3a", 0, 0, 0.4963], ["Zn", "3a", 0, 0, 0.748], ["Se", "3a", 0, 0, 0.3092], ["S", "3a", 0, 0, 0.0615], ["S", "3a", 0, 0, 0.558], ["S", "3a", 0, 0, 0.8097]], "relaxed_in": "r²SCAN", "starting_structure": "a calculated one from the Alexandria database"}, "ground_state": {"method": "r²SCAN", "program": "dft", "energy_above_hull_meV_per_atom": 10, "band_gap_eV": 2.14, "magnetic_order": "none"}, "notes_on_the_results": {"notes": ["With 2% less and more volume (steps of 0.02 in ln V), and the shape and atoms relaxed, the pressure changes by +1.56 and −1.43 GPa, which is a bulk modulus of 74.8 GPa. Each 1% of volume changes a by 0.34% and c by 0.33%.", "The r²SCAN gap changes by +83 meV when squeezed and by −83 meV when stretched, so dE/d ln V is −4.14 eV and dE/dP is 55.4 meV per GPa.", "The gap stays direct, so the least direct gap has nearly the same slope."]}, "run_times": {"this_property": ["r²SCAN relaxation in a fixed cell, 3 runs (8 atoms, 256 k-points): from 13 s (1 step) to 26 s (4 steps) on 4 vCPUs (AMD EPYC), summing to 57 s.", "r²SCAN relaxation in a fixed cell, 2 runs (8 atoms, 256 k-points): 7 s (1 step) and 15 s (5 steps) on 16 vCPUs (AMD EPYC).", "r²SCAN single point with band energies, 3 runs (8 atoms, 100 k-points, bands at 20 k-points): 5 to 11 s each on 4 vCPUs (AMD EPYC), summing to 24 s.", "Together these used 11 vCPU-minutes."]}}